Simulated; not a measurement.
{"formula": "BaCuF6", "space_group": "P-1", "property": "magnetocrystalline anisotropy and orbital moments", "method": {"name": "r²SCAN with spin–orbit coupling, by second variation with a local stand-in for r²SCAN's exchange–correlation kernel in the spins' response", "program": "dft", "known_error": "Our tests hardly cover such a crystal, and so don't give its error."}, "notes": ["Orbital moments are means over a site's atoms, within atomic spheres, in second variation, and positive where parallel to the atom's spin.", "The finest k-mesh has 576 points, with 124 empty bands and a smearing of 0.05 eV.", "The anisotropy is for 0 K, and includes the dipolar energy. We haven't tested the orbital moments against measurements.", "An element's sites are numbered as they come in the structure.", "The remaining notes are on the crystal's structure and ground state.", "r²SCAN can choose the wrong magnetic order, or give one to a crystal that really has none."], "caution": "Some of these results are doubtful; see the notes after them.", "structure": {"cell": {"a": 4.655, "b": 4.839, "c": 4.952, "alpha": 97.47, "beta": 98.89, "gamma": 98.61}, "sites": [["Ba", "1a", 0, 0, 0], ["Cu", "1h", 0.5, 0.5, 0.5], ["F", "2i", 0.185, 0.5669, 0.282], ["F", "2i", 0.2782, 0.1919, 0.5661], ["F", "2i", 0.4235, 0.731, 0.8158]], "relaxed_in": "r²SCAN", "starting_structure": "a calculated one from the Open Quantum Materials Database"}, "values": {"anisotropy_constant_MJ_per_m3": 0.16, "anisotropy_energy_meV_per_magnetic_atom": 0.11, "easy_axis": "[−0.21 0.72 1]", "hard_axis": "[−0.23 1 −0.73]", "direction_is_clear_of_the_known_error": null, "orbital_moments_μB": {"spins along [−0.21 0.72 1]": {"Cu": 0.009}, "spins along [1 0.38 0.22]": {"Cu": 0.039}}}, "ground_state": {"method": "r²SCAN", "program": "dft", "energy_above_hull_meV_per_atom": 2, "magnetic_order": "antiferromagnetic"}, "notes_on_the_results": {"notes": ["In the calculated order, spins are opposed in all of the Cu–Cu pairs at 4.65 Å and in all at 4.84 Å. The real crystal's pattern can be another.", "These values may be far off, even in sign, since it is an insulator whose Cu has 4 of one spin's d orbitals, and 3 of the other's, over 80% full.", "Spin–orbit coupling is added to the collinear state by second variation. In r²SCAN the spin moments within atomic spheres are Cu ±0.55, F3 ±0.20 μB. Without spin–orbit coupling, and on a rough k-mesh, the gap is about 0.4 eV.", "The easiest direction comes out as [−0.21 0.72 1]. Spins along [1 0.38 0.22] cost 0.106 meV per magnetic atom more, and along [−0.23 1 −0.73], the hardest, 0.123. The barrier between the first two is K = 0.157 MJ/m³. In our tests on insulators semilocal functionals have missed by as much as this K, so which direction is easiest is in some doubt.", "In meV per magnetic atom, the energy along [1 0.38 0.22] less that along [−0.21 0.72 1] is made of +0.099 from spin–orbit coupling in second variation and +0.006 from the dipolar fields of every atom's moment, an anion's too (without a sample's shape). Half the change in each element's spin–orbit energy is Ba +0.000, Cu +0.097, F +0.006. That splits what two elements cause together equally between them, and would add up to the first part if second order were exact.", "The remaining notes are on the crystal's structure and ground state.", "Without a U, the gap in r²SCAN of a compound with moments on an open d shell can be several times too narrow."]}, "run_times": {"this_property": ["r²SCAN single point with force-theorem magnetic anisotropy, 2 runs (16 atoms, 72 k-points, spin-polarised): 38 s and 2.6 min (576-point k-mesh for the non-self-consistent bands) on 16 vCPUs (AMD EPYC).", "pymatgen, Ewald sums of magnetic dipoles: 1 s on 4 vCPUs (AMD EPYC).", "Together these used 53 vCPU-minutes."]}}